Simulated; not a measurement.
{"formula": "MgPt2Al9", "space_group": "I4_1/amd", "property": "relaxed structure and formation energy", "method": {"name": "r²SCAN", "program": "dft", "known_error": "On alloys and other crystals with few anions or none in our tests, it missed measured formation enthalpies by 0.05 eV per atom and volumes by 1.5% on average. Its competing phases and elements may have used any of our builds. Put on one zero, their energies agreed within 0.13 meV per atom in nine of ten, but about one magnetic run in fifty ended in another state."}, "notes": ["The values with spin–orbit coupling rest on a further run, with no atom moved. All the others leave it out.", "The hull is built from a list of measured and predicted phases of these elements, in the same method. Most of those were relaxed by a learned potential and then loosely by DFT, which in a few left the potential's cell as it was.", "In our tests the cohesive energies of 22 transition metals missed by 0.4 eV per atom on average, and a compound carries its elements' errors in proportion.", "The states at the Fermi level are averaged over about 0.1 eV.", "A label such as Al1 counts that element's sites, in the structure's order.", "The formation energy is relative to hcp Mg, fcc Pt and fcc Al.", "Our list of phases has no other structure of this formula, so none was compared."], "structure": {"origin_choice": 2, "cell": {"a": 10.917, "c": 6.704}, "sites": [["Mg", "4a", 0, 0.75, 0.125], ["Pt", "8d", 0, 0, 0.5], ["Al", "4b", 0, 0.25, 0.375], ["Al", "32i", 0.1205, 0.0571, 0.1734]], "relaxed_in": "r²SCAN", "before_relaxation": {"source": "a guess, made by putting other elements into a known structure and scaling its cell", "space_group": "I4_1/amd", "origin_choice": 2, "cell": {"a": 10.553, "c": 7.234}, "sites": [["Mg", "4a", 0, 0.75, 0.125], ["Pt", "8d", 0, 0, 0.5], ["Al", "4b", 0, 0.25, 0.375], ["Al", "32i", 0.1229, 0.0466, 0.1847]]}}, "values": {"formation_energy_eV_per_atom": -0.397, "energy_above_hull_meV_per_atom": 114, "cohesive_energy_eV_per_atom": 4.18, "band_gap_eV": 0.0, "states_at_fermi_level_per_eV_per_atom": 0.24, "unenhanced_sommerfeld_coefficient_mJ_per_K2_per_mol_of_atoms": 0.57, "density_g_per_cm3": 5.46, "volume_Å3_per_atom": 16.65, "magnetic_order": "none", "formation_energy_with_spin_orbit_eV_per_atom": -0.392, "band_gap_with_spin_orbit_eV": 0.0, "states_at_fermi_level_with_spin_orbit_per_eV_per_atom": 0.25, "dimensions_of_bonding": 3, "is_polar": false, "nearest_neighbours_Å": {"Pt–Al": 2.59, "Al–Al": 2.63, "Mg–Al": 3.19}, "neighbours": {"Mg": "10 Al (8 at 3.19 and 2 at 3.35 Å)", "Pt": "10 Al (4 at 2.59, 4 at 2.63 and 2 at 2.86 Å)", "Al1": "8 Al at 2.83 Å, 4 Pt at 2.86 Å and 2 Mg at 3.35 Å", "Al2": "2 Pt at 2.59 and 2.63 Å, 8 Al at 2.63 to 3.01 Å and 1 Mg at 3.19 Å"}, "shortest_distances_of_other_pairs_Å": {"Mg–Pt": 3.71}, "lowest_mixture_of_other_formulas": [{"formula": "Mg4Pt9Al24", "space_group": "P-1", "share_of_atoms": 0.661, "formation_energy_eV_per_atom": -0.744, "structure_is_by_analogy": true}, {"formula": "Al", "share_of_atoms": 0.304}, {"formula": "Mg2PtAl3", "space_group": "P6_3/mmc", "share_of_atoms": 0.036, "formation_energy_eV_per_atom": -0.542, "structure_is_from": "Alexandria"}], "energy_above_that_mixture_meV_per_atom": 114}, "notes_on_the_results": {"notes": ["DFT reaches this structure both by itself and after a learned potential has taken the relaxation's first steps. No distortion of lower symmetry was looked for, except any that an order of spins or orbitals brings, so the crystal may be unstable against one.", "No moments survive from a start with parallel spins."]}, "run_times": {"relaxation_and_ground_state": ["The learned potential PET-MAD, first guess at the structure, which DFT may not use (24 atoms): 12 s on 4 vCPUs (AMD EPYC).", "r²SCAN single point, 3 runs (24 atoms): from 21 s (96 k-points, light settings) to 30 s (32 k-points, spin-polarised) on 4 vCPUs (Intel Xeon), summing to 81 s.", "r²SCAN single point (24 atoms, 96 k-points, spin-polarised, light settings): 6 s on 16 vCPUs (AMD EPYC).", "r²SCAN relaxation, 4 runs (24 atoms): from 6 s (45 k-points, 5 steps) to 10 s (256 k-points, 4 steps) on 16 vCPUs (AMD EPYC), summing to 35 s.", "r²SCAN single point with band energies (24 atoms, 108 k-points, bands at 72 k-points): 11 s on 16 vCPUs (AMD EPYC).", "r²SCAN single point with density of states (24 atoms, 45 k-points, 360-point k-mesh for the density of states): 7 s on 16 vCPUs (AMD EPYC).", "r²SCAN+SOC single point with density of states (24 atoms, 45 k-points, 360-point k-mesh for the density of states): 22 s on 16 vCPUs (AMD EPYC).", "Together these used 28 vCPU-minutes."]}}